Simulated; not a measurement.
{"formula": "Zr6AgAu", "space_group": "Pm-3", "property": "Bader charges", "method": {"name": "r²SCAN, with Bader's analysis of the density", "program": "our DFT code", "known_error": "In our tests on over 100 crystals, our DFT code's and VASP's mean charges of an element differed by 0.01 e in the median, and by about 0.3 e at most, in perchlorates, where our DFT code's match a calculation with all the electrons."}, "notes": ["A Bader charge is not an oxidation state: in a salt it's usually smaller, and in an alloy it also counts how the atoms share the space.", "Our own script averages the atoms' charges, and gives any maximum of the density on a bond between two like atoms of a non-metal or metalloid to those atoms.", "Electrons between the atoms, as in an electride, count as an atom's unless the density has a maximum there.", "The values leave out spin–orbit coupling."], "structure": {"cell": {"a": 5.529}, "sites": [["Zr", "6f", 0.2518, 0, 0.5], ["Ag", "1a", 0, 0, 0], ["Au", "1b", 0.5, 0.5, 0.5]], "relaxed_in": "r²SCAN", "starting_structure": "a calculated one from the Alexandria database"}, "values": {"mean_charges_e": {"Zr": 0.7, "Ag": -1.85, "Au": -2.37}, "mean_basin_volumes_Å3": {"Zr": 18.7, "Ag": 27.0, "Au": 30.0}}, "ground_state": {"method": "r²SCAN", "program": "our DFT code", "energy_above_hull_meV_per_atom": 34, "magnetic_order": "none"}, "run_times": {"this_property": ["Our DFT code, r²SCAN single point with Bader charges (8 atoms, 9×9×9 k-mesh): 17 s on 4 vCPUs (AMD EPYC)."]}}